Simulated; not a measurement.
{"formula": "Ba4P2O", "space_group": "I4mm", "property": "large polarons", "method": {"name": "r²SCAN+rVV10, by Fröhlich's model and Feynman's solution of it, from the band masses, the Born charges and the vibrations at Γ, with the response to a field in r²SCAN", "program": "dft", "known_error": "In our tests on six simple semiconductors and halides, the electrons' coupling lay within 20% of the value that follows from measurements in five (listed by Devreese, arXiv:cond-mat/0004497) and was half of it in CuCl (whose measured phonon we took from memory), and holes, edges of d or f bands and compounds of Pb, Bi or Po weren't tested."}, "notes": ["Masses are in electron masses, at the polar phonons' energy from each band edge, and α is the Fröhlich coupling. The model leaves out short-range forces, which can trap a carrier whatever its α.", "Here k is in the reciprocal vectors of the cell that is given."], "caution": "Some of these results are doubtful; see the notes after them.", "structure": {"cell": {"a": 5.062, "c": 17.093}, "sites": [["Ba", "2a", 0, 0, 0], ["Ba", "2a", 0, 0, 0.3576], ["Ba", "4b", 0, 0.5, 0.1752], ["P", "2a", 0, 0, 0.539], ["P", "2a", 0, 0, 0.8088], ["O", "2a", 0, 0, 0.1551]], "relaxed_in": "r²SCAN+rVV10", "starting_structure": "a guess, made by putting other elements into another crystal's structure, and relaxing or resizing it with learned potentials"}, "values": {"electron_frohlich_coupling": null, "electron_polaron_binding_meV": null, "electron_polaron_mass_m_e": null, "hole_frohlich_coupling": null, "hole_polaron_binding_meV": null, "hole_polaron_mass_m_e": null, "mean_longitudinal_polar_phonon_meV": null}, "ground_state": {"method": "r²SCAN+rVV10", "program": "dft", "energy_above_hull_meV_per_atom": 9, "magnetic_order": "none"}, "notes_on_the_results": {"notes": ["A polar vibration is so soft that the coupling depends on small errors in the forces. The lowest polar one lies at 21 cm⁻¹, and its kinetic energy is 88% Ba and 11% P. Adding (2.5 meV)² to the square of each vibration's energy changes the coupling by more than our limit of 8%.", "ε∞ is 7.32 and ε₀ is too large to be sure of, and 1/ε∞ − 1/ε₀, as a mean over directions, is 0.121. The longitudinal polar modes that screen most lie between 4 and 40 meV. One mean stands for them only roughly. Of all this, only ε∞ counts as a value.", "Electrons, at the zone-boundary point k = (0, 0, 1): the conductivity mass is 0.28, and α uses ⟨√m⟩² = 0.31. Summed over the polar modes, α is 1.77, and with a mean phonon of 22 meV the length √(ħ/2mω) is 23.4 Å. The polaron is bound by 40.5 meV, and its mass is 0.42. With the band's anisotropy, the coupling is taken to add to the polaron's mass as α = 2.00 would in a round band. By direction and band, the masses run from about 0.21 to 0.80 or more, so one mass stands for them only roughly. None of these numbers for the electrons counts as a value, since they rest on that soft vibration.", "Holes, at the zone-boundary point k = (0, 0, 1): the conductivity mass is 0.44, and α uses ⟨√m⟩² = 0.48, over 2 bands. Summed over the polar modes, α is 2.20, and with a mean phonon of 22 meV the length √(ħ/2mω) is 18.8 Å. The polaron is bound by 50.8 meV, and its mass is 0.74. With the band's anisotropy, the coupling is taken to add to the polaron's mass as α = 2.60 would in a round band. The bands' mixing, which is left out, would make the polaron heavier. By direction and band, the masses run from about 0.17 to 1.5 or more, so one mass stands for them only roughly. None of these numbers for the holes counts as a value, since they rest on that soft vibration.", "With so narrow a calculated gap, ε∞ and a light band's mass can be far off, and the polarons' values with them.", "The remaining notes are on the crystal's structure and ground state.", "The crystal lies 9 meV per atom above another structure of this formula, one from the Materials Project in space group Cmce.", "At its size, the gap in r²SCAN+rVV10 is typically 20 to 40% too narrow, by our tests, and can be under half the real one."]}, "run_times": {"this_property": ["r²SCAN+rVV10 finite-difference Γ-point phonons with their ground state, 2 runs (7 atoms): 51 s (100 k-points) and 2.2 min (392 k-points) on 16 vCPUs (Intel Xeon).", "r²SCAN DFPT permittivity and Born charges with their ground state (7 atoms, 100 k-points, 11×11×11 k-mesh for the density and further k-points of its own for the field's response): 83 s on 16 vCPUs (Intel Xeon).", "r²SCAN+rVV10 single point with band energies (7 atoms, 75 k-points, bands at 49 k-points): 17 s on 4 vCPUs (Intel Xeon).", "Together these used 72 vCPU-minutes."]}}